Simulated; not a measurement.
{"formula": "Co2Pt", "space_group": "C2/m", "property": "surface energy and work function", "of": {"face": "(1 0 0)", "termination": "half a plane of Co, with CoPt at 1.29 Å beneath it as cut"}, "method": {"name": "r²SCAN on a slab", "program": "dft", "known_error": "In our r²SCAN tests on four faces of Fe and Ni, work functions were 0.25 to 1.0 eV too low, and Fe's mean surface energy matched measurement; other magnets' are untested."}, "notes": ["The slab was started in the crystal's magnetic order, and no other was tried at the face.", "The surface stress is rough: in our test on one face of a metal, it went from 0.8 to 1.9 N/m with the mesh and the thickness.", "The moments are sizes, for each element's outermost atoms, however deep those lie. Each is within a sphere whose radius is about 0.4 of its atom's shortest bond, so a change in that bond at the face changes the value by that alone.", "The cut leaves half of one plane on each side, and a face that ends in a whole plane can have very different values.", "The cut breaks 36.2 Co–Pt (2.57 to 2.66 Å) and 25.9 Co–Co (2.59 to 2.65 Å) bonds per nm², for the two new faces together.", "The slab is bare and stoichiometric. A learned potential (PET-OMat) chose its cut and starting positions, from which r²SCAN relaxed it. A reconstruction may have been missed, and no other thickness was tried.", "The values leave out spin–orbit coupling.", "The remaining notes are on the crystal's structure and ground state.", "r²SCAN puts the magnetic metals Cr, Fe and Co too low in energy beside many of their compounds, so one that has been made can seem unstable, most of all where that element is among its competing phases.", "r²SCAN can give a metal moments that are too large, or that the real one lacks, and can choose the wrong order."], "values": {"surface_energy_J_per_m2": 2.26, "work_function_eV": 4.53, "tensile_surface_stress_averaged_over_directions_N_per_m": 1.3, "outer_atoms_move_out_from_slab_middle_A": {"Co": -0.24}, "moment_within_spheres_of_topmost_atoms_μB": {"Co": 2.11, "Pt": 0.36}, "their_moment_within_spheres_in_the_crystal_μB": {"Co": 2.08, "Pt": 0.38}}, "structure": {"cell": {"a": 8.197, "b": 3.702, "c": 5.22, "beta": 107.31}, "sites": [["Co", "2a", 0, 0, 0], ["Co", "2c", 0, 0, 0.5], ["Co", "4i", 0.3314, 0, 0.1619], ["Pt", "4i", 0.3398, 0, 0.6778]], "relaxed_in": "r²SCAN", "starting_structure": "a calculated one from the Alexandria database", "slab": {"atoms": 36, "thickness_A": 11.7, "surface_cell": {"a": 5.22, "b": 7.4, "gamma": 90.0}}}, "ground_state": {"method": "r²SCAN", "program": "dft", "energy_above_hull_meV_per_atom": 47, "magnetic_order": "ferromagnetic"}, "notes_on_the_results": {"notes": ["Another cut of this face gives 2.22 J/m².", "The remaining notes are on the crystal's structure and ground state.", "Another structure of this formula, one from Alexandria in space group Pnma, lies 6 meV per atom below the crystal."]}, "run_times": {"this_property": ["The learned potential PET-OMat, first guess at the structure, which DFT may not use (6 atoms): 10 s on 4 vCPUs (AMD EPYC).", "The learned potential PET-OMat, screening and relaxations of candidate slabs, 3 runs (at most 96 atoms): from 23 s (1 face) to 3.1 min (15 faces) on 16 vCPUs, summing to 4.1 min.", "r²SCAN relaxation in a fixed cell, 5 runs (spin-polarised, cell with vacuum): from 32 s (18 atoms, 70 k-points, 5 steps) to 6.3 min (36 atoms, 35 k-points, 5 steps) on 16 vCPUs, summing to 18 min.", "r²SCAN single point, 10 runs (spin-polarised): from 69 s (6 atoms, 3,150 k-points) to 9.0 min (36 atoms, 104 k-points, cell with vacuum) on 16 vCPUs (Intel Xeon), summing to 32 min.", "Together these used 15 vCPU-hours.", "These runs were for 5 cuts of its faces together."]}}